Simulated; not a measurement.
{"formula": "Ba2Eu3Cu2Mn2O12", "space_group": "I4/mmm", "property": "Mössbauer parameters", "of": {"nucleus": "151Eu"}, "method": {"name": "r²SCAN", "program": "dft", "known_error": "In our tests its isomer shifts missed 26 measured ones by 1.3 mm/s on average, of a range of 14."}, "notes": ["The parameters are for atoms at rest. Velocities are for the γ ray of 21.54 keV. They are calculated without the U, on the structure and in the magnetic order that r²SCAN+U gave. The coupling is eQVzz, for the ground level's tabulated quadrupole moment Q of +903 mb (Stone, IAEA, INDC(NDS)-0833, 2021). A site's number counts its element's sites in the structure's order.", "The isomer shift is against EuF₃, from the density at the nucleus by a straight line that is fitted to the measured shifts of 26 sites. It spreads the shifts of Eu(II) about half as widely again as they are measured. For Eu(III) it has held only in oxides and a fluoride. Beside Cl and Br, r²SCAN left that ion partly divalent, and its shift 4 mm/s too low. We haven't compared this nucleus's calculated couplings with measured ones.", "Spin–orbit coupling is left out, which can move the gradients at and beside Eu. In our tests it moved some heavy elements' by next to nothing, and Bi's in Bi₂Se₃ by over half.", "The gradients are those of the magnetic state, whose order, uneven filling of the orbitals or slight distortion can give a site a gradient or an asymmetry that the structure's symmetry forbids.", "In a metal, Eu that is really trivalent or of intermediate valence can come out too nearly divalent, with a shift that is several mm/s too low.", "The remaining notes are on the crystal's structure and ground state.", "r²SCAN can make the volume of a compound of divalent Eu 5% too small. It also binds trivalent Eu too weakly, by about 0.6 eV for each Eu atom beyond its usual error, in our test against measurement.", "r²SCAN+U can choose the wrong magnetic order, or give one to a crystal that really has none."], "caution": "The crystal's structure or ground state is in some doubt; see the notes after the results.", "values": {"sites": {"Eu1": {"isomer_shift_mm_per_s": 0.3, "quadrupole_coupling_mm_per_s": null}, "Eu2": {"isomer_shift_mm_per_s": -3.3, "quadrupole_coupling_mm_per_s": null}}, "mean_isomer_shift_mm_per_s": -2.1}, "structure": {"cell": {"a": 3.866, "c": 35.562}, "sites": [["Ba", "4e", 0, 0, 0.1036], ["Eu", "2a", 0, 0, 0], ["Eu", "4e", 0, 0, 0.2121], ["Cu", "4e", 0, 0, 0.4522], ["Mn", "4e", 0, 0, 0.3343], ["O", "4e", 0, 0, 0.2772], ["O", "4e", 0, 0, 0.3855], ["O", "8g", 0, 0.5, 0.0417], ["O", "8g", 0, 0.5, 0.17]], "relaxed_in": "r²SCAN+U (U = 3 eV on Cu and 1.7 eV on Mn)", "starting_structure": "a measured one from the Crystallography Open Database"}, "ground_state": {"method": "r²SCAN+U", "program": "dft", "energy_above_hull_meV_per_atom": 10, "magnetic_order": "antiferromagnetic"}, "notes_on_the_results": {"notes": ["At Eu1 the calculation gives a quadrupole coupling eQVzz of −8.63 mm/s, from Vzz = −6.87 along c and η = 0.68, with Vzz in 10²¹ V/m².", "At Eu2 the calculation gives a quadrupole coupling eQVzz of −17.23 mm/s, from Vzz = −13.7 along c (towards a neighbouring O) and η = 0.09, with Vzz in 10²¹ V/m².", "No quadrupole coupling is given as a value, since the f shell isn't half full, and this calculation can't be relied on for which of its orbitals are filled.", "No hyperfine field is given, since in our tests at Eu and Gd its contact part was 3 to 8 times the whole measured field.", "The remaining notes are on the crystal's structure and ground state.", "Its Eu has a moment of about 6 μB, which marks it as trivalent, or nearly so. The real trivalent ion has no moment in its ground state, since its orbital moment, which is left out here, cancels its spin. r²SCAN+U also puts its one empty majority-spin 4f level at or just above the Fermi level, which closes any real gap or makes it far too narrow.", "In its magnetic order, a distortion strains the crystal by up to 0.3% and shifts atoms by up to 0.02 Å, which is averaged out in the structure that is given.", "The electrons with a U may settle in several states, and this is the lowest that a search found in this cell.", "r²SCAN puts europium's filled 4f states too high, which often closes a gap. In that functional the crystal's electrons nearly fill whole bands, so the real one may well be a semiconductor."]}, "run_times": {"this_property": ["r²SCAN single point (42 atoms, 36 k-points, spin-polarised): 4.4 min on 16 vCPUs (AMD EPYC).", "r²SCAN single point (42 atoms, 225 k-points, spin-polarised): 21 min on 32 vCPUs (AMD EPYC).", "r²SCAN single point with electric field gradients, 2 runs (42 atoms, spin-polarised): 12 min (144 k-points) and 16 min (225 k-points) on 16 vCPUs (AMD EPYC).", "Together these used 20 vCPU-hours."]}}